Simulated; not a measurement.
{"formula": "Na6NiO4", "space_group": "Cc", "property": "orbital make-up of the electronic states", "method": {"name": "r²SCAN+U (U = 2.4 eV on Ni), with Löwdin's projections of the states", "program": "our DFT code", "known_error": "In our tests on eleven compounds of Cr to Ni, VASP's U, which acts on other orbitals than our DFT code's, gave the d states 1 to 9 points more of the valence edge, in one made the lowest empty state another band's, and moved the d states' centre up by up to 0.4 eV and the anion's p down by up to 0.6 in the five where those were compared, while another choice of orbitals often changes a share by 10 to 60% of itself."}, "notes": ["Our DFT code projects the states on free atoms' orbitals, made orthogonal by Löwdin's method, and our own script averages over energy, so counts and shares are approximate.", "A shell's centre is the mean energy of the middle 80% of its filled states, over all its element's atoms, and its marks are the means around their 10% and 90% points. Its count includes its share of the bonds, so a formally empty shell has one too.", "What a shell has below the lowest energy that is counted, as in the 2s bands of N, O and F, is left out, so its count can be short.", "Energies are from the valence-band top, and states are counted down to −12 eV. A shell may have gaps between its marks, so its centre is a mean and needn't be a level. Weight in a distant band can pull a mark far out, and the centre too.", "The U lowers the filled states of the shell that it acts on and raises the empty ones, so these figures depend on its size.", "The shares of the highest filled and the lowest empty state are means over any states that are degenerate with them. Those within 0.3 eV can differ, since a flatter band nearby can outweigh that state.", "The remaining notes are on the crystal's structure and ground state.", "In our tests on oxides of divalent Mn or Ni, the gap in r²SCAN with a U was mostly too narrow, by up to 1.8 eV.", "r²SCAN+U can choose the wrong magnetic order, or give one to a crystal that really has none.", "With a U, an order of the d orbitals can distort a crystal far more than it really does."], "caution": "Some of these results are doubtful; see the notes after them.", "structure": {"cell": {"a": 7.527, "b": 13.072, "c": 5.803, "beta": 90.01}, "sites": [["Na", "4a", 0, 0.0374, 0], ["Na", "4a", 0.0007, 0.3568, 0.3282], ["Na", "4a", 0.2023, 0.2342, 0.0007], ["Na", "4a", 0.2136, 0.4284, 0.827], ["Na", "4a", 0.289, 0.0714, 0.3288], ["Na", "4a", 0.3074, 0.2693, 0.4929], ["Ni", "4a", 0.0063, 0.1654, 0.6092], ["O", "4a", 0.2208, 0.0918, 0.7205], ["O", "4a", 0.2841, 0.4045, 0.2152], ["O", "4a", 0.497, 0.1896, 0.2157], ["O", "4a", 0.4973, 0.3315, 0.7693]], "relaxed_in": "r²SCAN+U (U = 2.4 eV on Ni)", "starting_structure": "a calculated one from the Materials Project"}, "values": {"filled_shells": {"Ni 3d": {"electrons_per_atom": 8.2, "centre_eV": -3.37, "lower_mark_eV": -5.2, "upper_mark_eV": -0.7}, "O 2p": {"electrons_per_atom": 5.4, "centre_eV": -2.02, "lower_mark_eV": -3.8, "upper_mark_eV": -0.7}}, "shares_within_0.3_eV_of_the_valence_band_top_percent": {"O 2p": 56, "Ni 3d": 39, "the rest": 5}, "shares_within_0.3_eV_of_the_conduction_band_bottom_percent": {"O 2p": 5, "Ni 3d": 1, "the rest": 94}, "shares_of_the_highest_filled_state_percent": {"O 2p": 61, "Ni 3d": 36, "the rest": 3}, "shares_of_the_lowest_empty_state_percent": {"the rest": 100}, "other_spins_edge_below_the_valence_band_top_eV": 0.37, "other_spins_edge_above_the_conduction_band_bottom_eV": 0.09, "top_and_bottom_have_opposite_spins": true}, "ground_state": {"method": "r²SCAN+U", "program": "our DFT code", "energy_above_hull_meV_per_atom": 22, "magnetic_order": "ferromagnetic", "kind_of_order_is_decided_in_this_method": false}, "notes_on_the_results": {"notes": ["The rest of the states lies in shells that aren't named, such as most elements' outer s, or in no orbital, as between the atoms. At the conduction-band bottom it is so large that the named shells are a poor description. Most metals' empty p shells aren't projected on, so their neighbours' counts and shares take in part of that weight.", "The remaining notes are on the crystal's structure and ground state.", "The crystal's relaxation began in space group P6_3mc with 22 atoms in the primitive cell, and didn't keep that symmetry.", "The magnetic order is undecided, since the lowest states are too close to rank with confidence.", "The gap depends on the order: in r²SCAN+U and on the same k-points, another state, with opposed spins and no net moment, has a gap that is 0.06 eV wider.", "The electrons with a U may settle in several states, and this is the lowest that a search found in this cell."]}, "run_times": {"this_property": ["Our DFT code, r²SCAN+U single point with density of states (22 atoms, 80 k-points, 810-point k-mesh for the density of states, spin-polarised): 5.9 min on 16 vCPUs (Intel Xeon)."]}}